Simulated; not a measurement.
{"formula": "Ag3SbS4", "space_group": "Pmn2_1", "property": "large polarons", "method": {"name": "r²SCAN, by Fröhlich's model and Feynman's solution of it, from the band masses, the Born charges and the vibrations at Γ", "program": "dft", "known_error": "In our tests on six simple semiconductors and halides, the electrons' coupling lay within 20% of the value that follows from measurements in five (listed by Devreese, arXiv:cond-mat/0004497) and was half of it in CuCl (whose measured phonon we took from memory), and holes, edges of d or f bands and compounds of Pb, Bi or Po weren't tested."}, "notes": ["Spin–orbit coupling is left out. Where an edge is made of the levels of Sb, other than s levels, it can change that carrier's mass severalfold, and the other values change with the mass.", "Masses are in electron masses, at the polar phonons' energy from each band edge, and α is the Fröhlich coupling. The model leaves out short-range forces, which can trap a carrier whatever its α.", "Here k is in the reciprocal vectors of the cell that is given.", "The remaining notes are on the crystal's structure and ground state.", "r²SCAN puts Cu's and Ag's filled d levels too high, so such a compound's gap is typically 0.6 to 1.1 eV too narrow, and can close."], "caution": "Some of these results are doubtful; see the notes after them.", "values": {"electron_frohlich_coupling": 0.259, "electron_polaron_binding_meV": 6.5, "electron_polaron_mass_m_e": 0.13, "hole_frohlich_coupling": 0.62, "hole_polaron_binding_meV": 16, "hole_polaron_mass_m_e": 0.74, "mean_longitudinal_polar_phonon_meV": 25}, "structure": {"cell": {"a": 8.063, "b": 7.106, "c": 6.762}, "sites": [["Ag", "2a", 0, 0.1532, 0], ["Ag", "4b", 0.2424, 0.3209, 0.4792], ["Sb", "2a", 0, 0.8233, 0.4928], ["S", "2a", 0, 0.1339, 0.6206], ["S", "2a", 0, 0.8206, 0.1428], ["S", "4b", 0.2404, 0.6618, 0.6065]], "relaxed_in": "r²SCAN", "starting_structure": "a calculated one from the Open Quantum Materials Database"}, "ground_state": {"method": "r²SCAN", "program": "dft", "energy_above_hull_meV_per_atom": 9, "magnetic_order": "none"}, "notes_on_the_results": {"notes": ["ε∞ is 7.95 and ε₀ is 10.5, and 1/ε∞ − 1/ε₀, as a mean over directions, is 0.0305. The longitudinal polar modes that screen most lie between 13 and 45 meV. One mean stands for them only roughly.", "Electrons, at Γ: the conductivity mass is 0.13, and α uses ⟨√m⟩² = 0.12. Summed over the polar modes, α is 0.26, and with a mean phonon of 25 meV the length √(ħ/2mω) is 35.1 Å. The polaron is bound by 6.5 meV, and its mass is 0.13.", "Holes, at Γ: the conductivity mass is 0.63, and α uses ⟨√m⟩² = 0.74. Summed over the polar modes, α is 0.62, and with a mean phonon of 25 meV the length √(ħ/2mω) is 14.3 Å. The polaron is bound by 15.8 meV, and its mass is 0.74. With the band's anisotropy, the coupling adds to the polaron's mass, to first order, as α = 0.96 would in a round band. By direction and band, the masses run from about 0.13 to 1.8 or more, so one mass stands for them only roughly. Another valley at the zone-boundary point k = (0, 0.5, 0), 0.08 eV further from the gap, is left out.", "Each band within 0.12 eV of an edge is calculated out to 0.4 Å⁻¹ from it, and interpolated smoothly between the calculated directions. The conductivity mass is from the carriers' mean squared speed in those bands, by Boltzmann's weights. Their kT is set to two fifths of the phonons' energy, so that a parabolic band's current would be carried at that energy.", "For the coupling and the range of masses, a band is taken as a parabola in each direction, which understates α and the polaron's mass where it flattens further out. Where it doesn't reach the phonons' energy, the parabola is fitted where it comes nearest to that, and is rough. In the coupling, a split-off band counts by its Boltzmann factor at 300 K, or is left out if it's over 0.04 eV away and flat in some direction. A polaron's mass is the conductivity mass times the factor that Feynman's whole solution gives for the ellipsoid that best fits its band.", "With so narrow a calculated gap, ε∞ and a light band's mass can be far off, and the polarons' values with them."]}, "run_times": {"this_property": ["r²SCAN DFPT Γ-point phonons, permittivity and Born charges with their ground state (16 atoms, 96 k-points, further k-points of its own for the field's response): 21 min on 4 vCPUs (Intel Xeon Platinum 8375C).", "r²SCAN single point with band energies (16 atoms, 72 k-points, bands at 56 k-points): 18 s on 16 vCPUs (AMD EPYC).", "r²SCAN single point with band energies, 3 runs (16 atoms, 72 k-points, bands at 4 k-points): 20 to 29 s each on 4 vCPUs (AMD EPYC), summing to 71 s.", "Together these used 94 vCPU-minutes."]}}